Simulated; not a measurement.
{"formula": "La3NbO7", "space_group": "Cmcm", "property": "core-level shift in X-ray photoemission", "of": {"line": "La 3d", "reference": "fcc lanthanum, in space group 225"}, "method": {"name": "r²SCAN without spin–orbit coupling, with a core electron taken out of one atom in a supercell of 88 atoms, and the valence electrons relaxed (ΔSCF). Our own script subtracts the reference crystal's result", "program": "VASP 6.6.1, with our DFT code and pydefect 0.10.1 for a charged supercell's images", "known_error": "We have set no line of La against a measurement, and it may miss by more than other elements' did. In our tests on 16 lines of oxides with a gap, 11 shifts were 0.4 to 1.5 eV above the measured ones, by 1.1 on average, and the others, which were Ti's and those of the narrow-gap Bi₂O₂Se, were up to 0.8 below them."}, "notes": ["The hole leaves the supercell charged. The screening part includes a correction of +0.40 eV for its periodic images, with the electrons' permittivity of 4.6 to 4.7 that our DFT code gives in r²SCAN.", "Counted from the valence band's top, as the known error's measurements of such crystals are too, a shift tells as much of that top as of the atom's charge. Counted from the Fermi level, as most spectra are, the line would lie higher by up to that top's real distance from the conduction band. The top is r²SCAN's, whose error differs between kinds of state, so a small shift between two crystals with unlike tops may be the functional's.", "A real line of La is often split, since a hole can change the filling of the f shell or couple to it, and this gives only one energy for it. The shell needn't screen the hole here as it does in the reference, which can itself shift the line by 1 eV or more. In our tests, a second code's shift was 0.7 eV lower than VASP's for La in LaN, and 1.2 for Ce in CeO₂.", "The sites of La are numbered as the structure lists them, and a value without a site is the mean over its atoms.", "A positive shift is a higher binding energy than the reference's. The initial-state part is from the level's depth in the ground state, and the screening part is positive where the hole is screened less well than in the reference. Satellites, vibrations and surfaces are left out.", "The level's depth is from the crystal's own cell, and the screening part from two runs of the supercell with the same settings, with the hole and without. There the hole's atom is a species of its own, and the others may have softer PAW files.", "The reference was calculated at its structure as relaxed in r²SCAN.", "The remaining notes are on the crystal's structure and ground state.", "A measured crystal that otherwise matches it is reported with a distortion to a lower symmetry, which the calculated one lacks.", "In a wide-gap oxide of Ti, V, Nb, Ta, Mo or W, the gap in r²SCAN is typically 0 to 15% below the measured edge of absorption, by our tests."], "structure": {"cell": {"a": 11.195, "b": 7.56, "c": 7.785}, "sites": [["La", "4a", 0, 0, 0], ["La", "8g", 0.2258, 0.3004, 0.25], ["Nb", "4b", 0, 0.5, 0], ["O", "4c", 0, 0.4352, 0.25], ["O", "8g", 0.13, 0.0254, 0.25], ["O", "16h", 0.1244, 0.3148, 0.5339]], "relaxed_in": "r²SCAN", "starting_structure": "a calculated one from the Materials Project"}, "values": {"binding_energy_shift_eV": 0.31, "initial_state_part_eV": -3.64, "screening_part_eV": 3.95, "binding_energy_shift_by_site_eV": {"La1": 0.43, "La2": 0.25}, "initial_state_part_by_site_eV": {"La1": -3.34, "La2": -3.8}, "screening_part_by_site_eV": {"La1": 3.76, "La2": 4.05}, "counted_from": "the valence band's top", "reference_counted_from": "the Fermi level"}, "ground_state": {"method": "r²SCAN", "program": "our DFT code", "energy_above_hull_meV_per_atom": 0, "magnetic_order": "none"}, "notes_on_the_results": {"notes": ["Only the shift is given, since we have no measured line of the reference to set a scale."]}, "run_times": {"this_property": ["Our DFT code, r²SCAN DFPT permittivity and Born charges with their ground state (22 atoms, 36 k-points, 36-point k-mesh for the density and further k-points of its own for the field's response): 26 s on 16 vCPUs (AMD EPYC).", "pydefect, image-charge correction: 2 s on 4 vCPUs (AMD EPYC).", "Its runs, timed or not, include those on its reference."]}}